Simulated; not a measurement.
{"formula": "BiZn2VO6", "space_group": "P-1", "property": "effective masses", "method": {"name": "r²SCAN without spin–orbit coupling or phonons, as the bare bands' conductivity masses, averaged over each edge's carriers at 300 K", "program": "The DFT code and BoltzTraP2 26.3.1"}, "notes": ["A carrier's mass is the harmonic mean over directions.", "The distance to the next band is the least at one k-point, among the states within 0.1 eV of the edge.", "Spin–orbit coupling on its heavy atoms can change the masses markedly.", "Coordinates of k are in the reciprocal axes of the conventional cell."], "caution": "Some of these results are doubtful; see the notes after them.", "values": {"electron_mass_mₑ": 4.2, "electron_masses_by_direction_mₑ": {"at 11° from b": 2.1, "at 5° from the normal to the bc plane": 7.0, "at 11° from the normal to the ab plane": 12}, "electron_density_of_states_mass_mₑ": 7.5, "effective_density_of_conduction_states_at_300_K_per_cm3": 5.2e+20, "conduction_bottom_at": "zone-boundary point k = (0, 0.5, 0.5)", "distance_to_the_next_conduction_band_eV": 0.01, "hole_mass_mₑ": 4.3, "hole_masses_by_direction_mₑ": {"at 35° from the normal to the bc plane": 3.0, "at 28° from c": 4.9, "at 36° from the normal to the ac plane": 6.1}, "hole_density_of_states_mass_mₑ": 5.7, "effective_density_of_valence_states_at_300_K_per_cm3": 3.4e+20, "valence_top_at": "near k = (−0.12, 0.36, 0.45)", "distance_to_the_next_valence_band_eV": 0.01}, "structure": {"cell": {"a": 5.725, "b": 6.863, "c": 6.897, "alpha": 80.32, "beta": 79.11, "gamma": 80.56}, "sites": [["Bi", "2i", 0.2157, 0.2963, 0.2147], ["Zn", "2i", 0.2762, 0.9082, 0.5885], ["Zn", "2i", 0.2792, 0.3876, 0.6719], ["V", "2i", 0.2284, 0.8052, 0.1148], ["O", "2i", 0.009, 0.3131, 0.8941], ["O", "2i", 0.135, 0.6605, 0.6209], ["O", "2i", 0.1393, 0.9848, 0.279], ["O", "2i", 0.3373, 0.9058, 0.8823], ["O", "2i", 0.3581, 0.1904, 0.494], ["O", "2i", 0.4448, 0.6222, 0.1944]], "relaxed_in": "r²SCAN", "starting_structure": "a calculated one from the Materials Project"}, "ground_state": {"method": "r²SCAN", "program": "dft", "energy_above_hull_meV_per_atom": 3, "magnetic_order": "none"}, "notes_on_the_results": {"notes": ["The valence band comes within 0.02 eV of its top at the zone-boundary point k = (0, 0.5, 0.5) too.", "The remaining notes are on the crystal's structure and ground state.", "Without spin–orbit coupling, a wide gap in r²SCAN of an oxide of Bi is typically within about 10% of the measured edge of absorption."], "on_the_method": {"known_error": "We have no test on bands as narrow as its electrons' and holes', whose masses depend strongly on the functional, and whose real carriers often hop as small polarons."}}, "run_times": {"this_property": ["r²SCAN single point with band energies, 5 runs (20 atoms, 36 k-points): from 11 s (bands at 101 k-points) to 28 s (bands at 320 k-points) on 16 vCPUs (AMD EPYC), summing to 90 s.", "r²SCAN single point with band energies (20 atoms, 36 k-points, bands at 2 k-points): 12 s on 4 vCPUs (AMD EPYC).", "BoltzTraP2, band interpolation and Boltzmann transport (20 atoms, 9 bands, 626 irreducible k-points): 10 s on 4 vCPUs (AMD EPYC).", "Together these used 25 vCPU-minutes."]}}